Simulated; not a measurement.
{"series": "In adatoms on free-standing monolayers", "what_changes": "the monolayer", "about": "These values are gathered from the members' own records, and the series may have further members that aren't given here. A pair of members is compared in the methods that have both. The methods disagree on it if two put it in opposite orders, each by more than any stated margin, and it's otherwise too close to tell if one is within that margin. Signs are counted likewise. A percentage is null where the mean size is within the margin. Agreement between methods doesn't show that they're right.", "quantities": [{"quantity": "barrier for hopping, in the easiest direction, in eV", "methods_and_checks": ["Plane-wave PAW in the DFT code. Sites and paths were searched on a learned potential that was corrected to each member's first method, and were converged in every semilocal one, while any hybrid's values are single points. A barrier for hopping is the highest saddle on the lowest route that was found from the adatom's lowest site to a copy of it, less that site's energy. On flat faces, mostly of metals, r²SCAN+rVV10's barriers have a median error of 26% against 87 measurements, which misses our mark of 20%. Only 9 of them weren't on metals."], "members": [{"member": "graphene", "r²SCAN+rVV10": 0.084, "rev-vdW-DF2": 0.059, "PBEsol": 0.102}, {"member": "monolayer 1T-HfSe₂", "note": "Its own record lists a doubt.", "r²SCAN+rVV10": 0.115, "rev-vdW-DF2": 0.112, "PBEsol": 0.139, "HSE06": 0.108}, {"member": "monolayer 1T-HfS₂", "note": "Its own record lists a doubt.", "r²SCAN+rVV10": 0.107, "rev-vdW-DF2": 0.093, "PBEsol": 0.13, "HSE06": 0.091}, {"member": "monolayer 1T-PtSe₂", "note": "Its own record lists a doubt.", "r²SCAN+rVV10": 0.163, "rev-vdW-DF2": 0.13, "PBEsol": 0.183, "HSE06": 0.118}, {"member": "monolayer 1T-PtS₂", "note": "Its own record lists a doubt.", "r²SCAN+rVV10": 0.111, "rev-vdW-DF2": 0.083, "PBEsol": 0.121, "HSE06": 0.037}, {"member": "monolayer 1T-SnS₂", "note": "Its own record lists a doubt.", "r²SCAN+rVV10": 0.127, "rev-vdW-DF2": 0.12, "PBEsol": 0.149, "HSE06": 0.105}, {"member": "monolayer 1T-ZrS₂", "note": "Its own record lists a doubt.", "r²SCAN+rVV10": 0.118, "rev-vdW-DF2": 0.102, "PBEsol": 0.144, "HSE06": 0.098}, {"member": "monolayer MoSe₂", "note": "Its own record lists a doubt.", "r²SCAN+rVV10": 0.097, "rev-vdW-DF2": 0.086, "PBEsol": 0.106, "HSE06": 0.181}, {"member": "monolayer MoS₂", "note": "Its own record lists a doubt.", "r²SCAN+rVV10": 0.11, "rev-vdW-DF2": 0.067, "PBEsol": 0.083, "HSE06": 0.129}, {"member": "monolayer MoTe₂", "note": "Its own record lists a doubt.", "r²SCAN+rVV10": 0.149, "rev-vdW-DF2": 0.086, "PBEsol": 0.12, "HSE06": 0.144}, {"member": "monolayer WSe₂", "note": "Its own record lists a doubt.", "r²SCAN+rVV10": 0.105, "rev-vdW-DF2": 0.086, "PBEsol": 0.117, "HSE06": 0.067}, {"member": "monolayer h-BN", "PBEsol": 0.015}], "agreement": {"margin": 0.02, "all methods": {"on_each_member's_sign": {"agree": 11, "disagree": 0}, "on_each_pair's_order": {"agree": 9, "disagree": 16, "too_close_to_tell": 30}}, "r²SCAN+rVV10 against PBEsol": {"on_each_member's_sign": {"agree": 11, "disagree": 0}, "on_each_pair's_order": {"agree": 17, "disagree": 2, "too_close_to_tell": 36}, "mean_difference": -0.00982, "mean_absolute_difference_as_percent_of_the_mean_size": 15.8, "mean_absolute_difference_in_changes_between_members_as_percent_of_their_mean_size": 64.6}, "rev-vdW-DF2 against PBEsol": {"on_each_member's_sign": {"agree": 11, "disagree": 0}, "on_each_pair's_order": {"agree": 22, "disagree": 0, "too_close_to_tell": 33}, "mean_difference": -0.0336, "mean_absolute_difference_as_percent_of_the_mean_size": 26.5, "mean_absolute_difference_in_changes_between_members_as_percent_of_their_mean_size": 40.4}, "HSE06 against PBEsol": {"on_each_member's_sign": {"agree": 10, "disagree": 0}, "on_each_pair's_order": {"agree": 9, "disagree": 14, "too_close_to_tell": 22}, "mean_difference": -0.0214, "mean_absolute_difference_as_percent_of_the_mean_size": 39.0, "mean_absolute_difference_in_changes_between_members_as_percent_of_their_mean_size": 187.4}}}, {"quantity": "adsorption energy, in eV", "methods_and_checks": ["Plane-wave PAW in the DFT code. Sites and paths were searched on a learned potential that was corrected to each member's first method, and were converged in every semilocal one, while any hybrid's values are single points. An adsorption energy is from the clean slab and the free atom, and is negative where the atom binds. Against 26 measured adsorption energies of metal atoms, nearly all on metals, r²SCAN+rVV10's median error is 26% (0.53 eV; always guessing the measured median gives 15%), and it binds too strongly in 21. That misses our mark of 10%."], "members": [{"member": "graphene", "r²SCAN+rVV10": -0.863, "rev-vdW-DF2": -0.9, "PBEsol": -0.958}, {"member": "monolayer 1T-HfSe₂", "note": "Its own record lists a doubt.", "r²SCAN+rVV10": -2.2, "rev-vdW-DF2": -2.263, "PBEsol": -2.448, "HSE06+D3(BJ)": -2.284}, {"member": "monolayer 1T-HfS₂", "note": "Its own record lists a doubt.", "r²SCAN+rVV10": -2.263, "rev-vdW-DF2": -2.336, "PBEsol": -2.507, "HSE06+D3(BJ)": -2.281}, {"member": "monolayer 1T-PtSe₂", "note": "Its own record lists a doubt.", "r²SCAN+rVV10": -1.818, "rev-vdW-DF2": -1.817, "PBEsol": -1.892, "HSE06+D3(BJ)": -1.824}, {"member": "monolayer 1T-PtS₂", "note": "Its own record lists a doubt.", "r²SCAN+rVV10": -1.884, "rev-vdW-DF2": -1.889, "PBEsol": -1.925, "HSE06+D3(BJ)": -1.824}, {"member": "monolayer 1T-SnS₂", "note": "Its own record lists a doubt.", "r²SCAN+rVV10": -2.363, "rev-vdW-DF2": -2.546, "PBEsol": -2.569, "HSE06+D3(BJ)": -2.34}, {"member": "monolayer 1T-ZrS₂", "note": "Its own record lists a doubt.", "r²SCAN+rVV10": -2.506, "rev-vdW-DF2": -2.552, "PBEsol": -2.722, "HSE06+D3(BJ)": -2.492}, {"member": "monolayer MoSe₂", "note": "Its own record lists a doubt.", "r²SCAN+rVV10": -1.192, "rev-vdW-DF2": -1.168, "PBEsol": -1.207, "HSE06+D3(BJ)": -1.487}, {"member": "monolayer MoS₂", "note": "Its own record lists a doubt.", "r²SCAN+rVV10": -1.342, "rev-vdW-DF2": -1.291, "PBEsol": -1.298, "HSE06+D3(BJ)": -1.59}, {"member": "monolayer MoTe₂", "note": "Its own record lists a doubt.", "r²SCAN+rVV10": -1.314, "rev-vdW-DF2": -1.183, "PBEsol": -1.286, "HSE06+D3(BJ)": -1.746}, {"member": "monolayer WSe₂", "note": "Its own record lists a doubt.", "r²SCAN+rVV10": -0.912, "rev-vdW-DF2": -0.941, "PBEsol": -0.976, "HSE06+D3(BJ)": -1.101}, {"member": "monolayer h-BN", "r²SCAN+rVV10": -0.32, "rev-vdW-DF2": -0.294, "PBEsol": -0.219, "HSE06+D3(BJ)": -0.417}], "agreement": {"margin": 0.02, "all methods": {"on_each_member's_sign": {"agree": 12, "disagree": 0}, "on_each_pair's_order": {"agree": 60, "disagree": 1, "too_close_to_tell": 5}}, "rev-vdW-DF2 against r²SCAN+rVV10": {"on_each_member's_sign": {"agree": 12, "disagree": 0}, "on_each_pair's_order": {"agree": 64, "disagree": 0, "too_close_to_tell": 2}, "mean_difference": -0.0169, "mean_absolute_difference_as_percent_of_the_mean_size": 3.5, "mean_absolute_difference_in_changes_between_members_as_percent_of_their_mean_size": 10.5}, "PBEsol against r²SCAN+rVV10": {"on_each_member's_sign": {"agree": 12, "disagree": 0}, "on_each_pair's_order": {"agree": 64, "disagree": 0, "too_close_to_tell": 2}, "mean_difference": -0.0858, "mean_absolute_difference_as_percent_of_the_mean_size": 7.3, "mean_absolute_difference_in_changes_between_members_as_percent_of_their_mean_size": 17.1}, "HSE06+D3(BJ) against r²SCAN+rVV10": {"on_each_member's_sign": {"agree": 11, "disagree": 0}, "on_each_pair's_order": {"agree": 52, "disagree": 1, "too_close_to_tell": 2}, "mean_difference": -0.116, "mean_absolute_difference_as_percent_of_the_mean_size": 8.1, "mean_absolute_difference_in_changes_between_members_as_percent_of_their_mean_size": 22.3}}}]}